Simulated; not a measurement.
{"property": "capture of carriers at a defect's level", "host": "α-Al₂O₃", "formula": "Al2O3", "space_group": "R-3c", "defect": "Hf on a site of Al next to La on a site of Al", "symbol": "Hf_Al–La_Al", "level": "(+1/0)", "series": ["Capture at the levels of Hf_Al–La_Al in α-Al₂O₃", "Capture at the (+1/0) level of Hf_Al in α-Al₂O₃, alone and with a neighbouring defect", "Capture at the (+1/0) level of La_Al in α-Al₂O₃, alone and with a neighbouring defect"], "method": "Every value is calculated by DFT, and not measured, in our plane-wave PAW DFT code. Each is under its method's name: the screened hybrid HSE06; DD-r²SCAN, which is r²SCAN with a share of 1/ε∞ = 0.322 of unscreened exact exchange; the middle-range hybrid HISS; or plain r²SCAN, whose gap is too narrow. The cell has 190 sites, on r²SCAN's lattice, with one mean-value k-point and smooth cutoffs centred on 510 eV (HSE06 and HISS) and 540 eV (DD-r²SCAN and r²SCAN). Each charge's start came from a search of many sites, shapes and spins in r²SCAN and HSE06, on an earlier build. HSE06 relaxed those starts. To find two states that a downhill path joins, one charge's structure is then given the other charge and relaxed. Each method relaxed both states at those spins, and followed each along the line through the minima, with closed shells kept unpolarised. Lower electronic states were searched for at both minima's structures, and not at the other points. The points take a looser SCF tolerance than the default, which moved a test's energy by under 0.2 meV. Where the carrier leaves its orbital on the defect, the difference of the two curves is extended as a straight line. Levels have Kumagai and Oba's correction (Phys. Rev. B 89, 195205), and count from that method's own band edges. The ions beyond the cell are added, as a second vibration that a point charge displaces, to the relaxation energies, Huang–Rhys factors, light, barriers and cross-sections. Cross-sections follow Alkauskas, Yan and Van de Walle (Phys. Rev. B 90, 075202), on each method's anharmonic curves. All take HSE06's electron–phonon coupling with the bands within 26 meV of the edge, uncorrected for the cell's charge, and a point charge's Sommerfeld factor at HSE06's harmonic mean mass. That analysis is by our own code. There is no spin–orbit coupling, dispersion term, vibrational entropy or narrowing of the gap by vibrations.", "lab_check": {"result": "This kind missed most of the marks that were set before it was compared with measurements. Only its levels passed. The figures are HSE06's, mostly for Si, Ge and GaN, and no gate oxide or silicon nitride was checked.", "levels": "Passed in HSE06 and DD-r²SCAN, and missed in the other two. 55 of 57 were found, and missed by 0.13 eV on average (10% of the gap), and by up to 0.67. DD-r²SCAN's missed by 0.13, HISS's by 0.18 and r²SCAN's by 0.28. Differences within a host missed by 0.14 eV, which is 90% of their mean size, though those over 0.2 eV had the right sign in 93% of pairs. The only three in oxides (Ga₂O₃ and ZnO) were all about 0.4 eV too shallow (34 to 71% of their depth). HSE06's gaps of GaN and AlN are 8% too narrow, and the other hybrids' 5 to 16% too wide. Oxides' gaps may be further off.", "relaxation_energies": "Missed. 20 were too large by 0.17 eV on average (53% of the measured mean), as an offset and not a factor, and the other hybrids' were larger still. In GaN about 0.07 eV of that comes from how the measured ones are defined. Changes within a host were good to 28%, and those over 0.1 eV had the right sign in 96% of pairs. Ten phonon energies were 37% too low, largely as they leave out the ions beyond the cell.", "light": "Missed. All 16 energies were too low, by 0.45 eV on average (17%; DD-r²SCAN's missed by 12% and HISS's by 11%) and by up to 1.3 in ZnO, though changes over 0.2 eV within a host all had the right sign. Ten widths in GaN were within 11% on average, but their order was unreliable.", "cross_sections": "Missed badly. 30 of 44 got a value. The 16 that release under three times their relaxation energy were off by a median factor of 10, and by up to 10⁵. The other 14 were off by a median factor of about 6,000, and by up to 10¹⁰ or more, nearly all too low, as were all 7 at attractive centres.", "barriers": "Missed. The cross-sections' own had a value for only 11, which missed by 0.02 eV on average, or as much as their size. Of the 16 classical barriers on the curves, 8 were under 0.1 eV, and the rest were 0.12 to 2.3 eV. So a high barrier or a small cross-section here doesn't show that the real capture is slow."}, "known_error": "A random sample, of 69 levels of 25 defects, was repeated in HSE06 in a cell about twice as large, at one k-point. In gaps over 2 eV the levels moved by 0.3% of the gap on average, the relaxation energies by 1.5% of their mean and the barriers by 5% of theirs. In narrower gaps those were 1.3%, 7% and 27%, the last mostly in a few cases. Cross-sections typically moved under twofold, but at worst by over 10⁵ (in Ge). By the later, fuller set of those repeats, about one in nine distances between the minima, and one in seven Huang–Rhys factors, moved by 10% or more. Searching 26 crossings in all coordinates changed their barriers by about 20% of their mean, and lowered 5 by over 0.1 eV. In a small cell, VASP's HSE06 repeated 172 sums of the two relaxation energies to 0.3% of their mean in the wider gaps, and to 0.5% in the narrower. In one more it ended in another electronic state, and was 55% higher. A barrier that rests on an extended curve is rough. Searching 61 defects again, with three times the random moves, found a lower state at 7 of their 183 stable charges (4%).", "definitions": "Q is the mass-weighted distance along the straight line from the higher charge's minimum (x = 0) to the lower's (x = 1). A charge's relaxation energy is its energy at the other's structure above its own minimum. Its phonon energy is from the cell's curvature along Q about that minimum, and its Huang–Rhys factor counts the phonons in its relaxation. A barrier on the curves is the least classical energy at which the two states meet, with the carrier at its band's edge. Tunnelling or a crossing off the line can make a real activation energy far lower, and a repulsive centre's field adds to it. Marcus's is (released − λ)²/4λ, for the mean relaxation energy λ, where the two are within twofold. A capture is inverted if it releases more than the final charge's relaxation energy. Light's energies are vertical ones, between the level and that band's edge. They're given where they lie in the gap and both charges keep the carrier on the defect, and don't show that it glows. A width is at half height, for a Gaussian. It takes one vibration along the line for all those in the cell, and so is narrower than they would give wherever soft and stiff ones both take part. A cross-section is for direct capture by many phonons alone, into one final structure, and is the coefficient over √(3kT/m), with the density-of-states mass. It leaves out capture through excited or hydrogen-like states, other vibrations, Auger capture and light, so a real one can be far larger. The carrier is taken to be in its band, though many oxides trap holes by themselves. A host's atom between the sites, with an empty site beside it, has sometimes just swung aside by about 1 Å, with its bonds whole. A small v is a vacancy.", "band_gap_eV": {"HSE06": 8.11, "DD-r²SCAN": 10.15, "HISS": 9.45, "r²SCAN": 7.15}, "level_above_valence_band_eV": {"HSE06": 6.63, "DD-r²SCAN": 7.67, "HISS": 7.31, "r²SCAN": 5.75}, "distance_between_the_minima_u½Å": {"HSE06": 2.92, "DD-r²SCAN": 2.89, "HISS": 2.86, "r²SCAN": 2.87}, "longest_move_of_an_atom_Å": {"HSE06": 0.22, "DD-r²SCAN": 0.21, "HISS": 0.21, "r²SCAN": 0.21}, "part_of_each_relaxation_energy_from_ions_beyond_the_cell_eV": 0.39, "states": [{"charge": 1, "net_spin_μB": 0, "structure_in_HSE06": "One Hf lies on a 6-fold site of Al, with 6 O at 2.01 to 2.07 Å. One La lies 0.64 Å from a 6-fold site of Al, with 9 O at 2.13 to 2.77 Å. Those two atoms are 3.27 Å apart.", "relaxation_energy_eV": {"HSE06": 1.36, "DD-r²SCAN": 1.43, "HISS": 1.42, "r²SCAN": 1.33}, "phonon_energy_meV": {"HSE06": 31, "DD-r²SCAN": 33, "HISS": 33, "r²SCAN": 31}, "Huang_Rhys_factor": {"HSE06": 35.0, "DD-r²SCAN": 35.0, "HISS": 35.0, "r²SCAN": 34.0}}, {"charge": 0, "net_spin_μB": 1, "structure_in_HSE06": "One Hf lies on a 6-fold site of Al, with 6 O at 2.07 to 2.11 Å. One La lies 0.42 Å from a 6-fold site of Al, with 9 O at 2.16 to 2.98 Å. Those two atoms are 3.00 Å apart.", "relaxation_energy_eV": {"HSE06": 1.26, "DD-r²SCAN": 1.33, "HISS": 1.31, "r²SCAN": 1.22}, "phonon_energy_meV": {"HSE06": 30, "DD-r²SCAN": 32, "HISS": 32, "r²SCAN": 30}, "Huang_Rhys_factor": {"HSE06": 32.0, "DD-r²SCAN": 33.0, "HISS": 33.0, "r²SCAN": 31.0}}], "electron_capture": {"reaction": "Hf_Al–La_Al(+1) + e⁻ → Hf_Al–La_Al(0)", "centre": "attractive", "energy_released_eV": {"HSE06": 1.49, "DD-r²SCAN": 2.48, "HISS": 2.14, "r²SCAN": 1.4}, "barrier_rests_on_an_extended_curve_in": "HSE06, DD-r²SCAN and r²SCAN", "barrier_on_the_curves_eV": {"HSE06": 0.01, "r²SCAN": 0.01}, "Marcus's_barrier_eV": {"HSE06": 0.01, "DD-r²SCAN": 0.22, "HISS": 0.11, "r²SCAN": 0.0}, "emitted_light_eV": {"HSE06": 0.23, "DD-r²SCAN": 1.16, "HISS": 0.82, "r²SCAN": 0.19}, "its_width_at_0_K_eV": {"DD-r²SCAN": 0.61, "HISS": 0.61}, "absorbed_light_that_frees_the_carrier_eV": {"HSE06": 2.85, "DD-r²SCAN": 3.91, "HISS": 3.55, "r²SCAN": 2.73}, "direct_multiphonon_cross_section_at_300_K_cm²": {"HSE06": 2.5e-14, "DD-r²SCAN": 7.9e-17, "HISS": 1.2e-15, "r²SCAN": 2.6e-14}, "its_range_among_the_hybrids_in_decades": 2.5, "in_HSE06": {"coupling_eV_per_u½Å": 0.018, "coupling_taken_at": "Hf_Al–La_Al(0)", "Sommerfeld_factor_at_300_K": 10.0, "coefficient_at_300_K_cm³_per_s": 4.6e-07, "cross_section_cm²": {"150 K": 4.8e-14, "450 K": 1.6e-14}, "its_activation_energy_near_300_K_eV": -0.03}}, "hole_capture": {"reaction": "Hf_Al–La_Al(0) + h⁺ → Hf_Al–La_Al(+1)", "centre": "neutral", "energy_released_eV": {"HSE06": 6.63, "DD-r²SCAN": 7.67, "HISS": 7.31, "r²SCAN": 5.75}, "barrier_on_the_curves_eV": {"HSE06": "over 2.5", "DD-r²SCAN": "over 2.5", "HISS": "over 2.5", "r²SCAN": "over 2.5"}, "Marcus's_barrier_eV": {"HSE06": "over 2.5", "DD-r²SCAN": "over 2.5", "HISS": "over 2.5", "r²SCAN": "over 2.5"}, "emitted_light_eV": {"HSE06": 5.27, "DD-r²SCAN": 6.24, "HISS": 5.89, "r²SCAN": 4.42}, "its_width_at_0_K_eV": {"HSE06": 0.63, "DD-r²SCAN": 0.65, "HISS": 0.65, "r²SCAN": 0.63}, "absorbed_light_that_frees_the_carrier_eV": {"HSE06": 7.88, "DD-r²SCAN": 8.99, "HISS": 8.62, "r²SCAN": 6.96}, "doubts_on_the_cross_section": "In HSE06 the capture releases over three times its relaxation energy, where one vibration gives far too little, and other routes usually take over.", "direct_multiphonon_cross_section_at_300_K_cm²": {"HSE06": "under 1e-24", "DD-r²SCAN": "under 1e-24", "HISS": "under 1e-24", "r²SCAN": "under 1e-24"}, "in_HSE06": {"coupling_eV_per_u½Å": 0.019, "coupling_taken_at": "Hf_Al–La_Al(+1)", "Sommerfeld_factor_at_300_K": 1.0}}, "agreement_between_methods": {"the_level_lies": {"in the gap's upper half": "HSE06, DD-r²SCAN, HISS and r²SCAN"}, "the_lower_barrier_on_the_curves_is": {"the electron's": "HSE06, DD-r²SCAN, HISS and r²SCAN"}, "the_electron's_capture_is": {"inverted": "HSE06, DD-r²SCAN, HISS and r²SCAN"}, "the_hole's_capture_is": {"inverted": "HSE06, DD-r²SCAN, HISS and r²SCAN"}, "range_of_λ_among_the_hybrids_as_percent_of_its_mean": 5}, "atoms_in_HSE06": {"orbital_that_takes_the_carrier": "By Löwdin's projections at x = 0.5 and one k-point, which can make like atoms differ, it has 65% on Hf1 (mostly d) and 15% on La1 (mostly d), and 1% on the half of the atoms that is furthest from the defect.", "bonds_and_near_distances_that_change_most_Å_from_+1_to_0": ["Hf1–La1 3.27 → 3.00", "O11–La1 2.772 → 2.979", "O12–La1 2.772 → 2.979", "O10–La1 2.772 → 2.978", "O4–La1 2.545 → 2.478", "O5–La1 2.545 → 2.478", "O6–La1 2.545 → 2.478"], "columns": "atom | place at x = 0, in Å from the defect's middle | move to x = 1, in Å | moments at x = 0 and 1, in μB | Bader charges likewise", "nearest_atoms": ["Hf1 | 0.00 0.00 1.64 | 0.00 0.00 -0.06 | 0.00 0.54 | 2.75 2.30", "La1 | 0.00 0.00 -1.64 | 0.00 0.00 0.21 | 0.00 0.17 | 2.10 1.98", "O1 | 1.79 -0.11 2.54 | 0.05 -0.02 -0.02 | 0.00 0.02 | -1.61 -1.65", "O2 | -0.80 1.60 2.54 | -0.01 0.05 -0.02 | 0.00 0.02 | -1.61 -1.65", "O3 | -0.99 -1.49 2.54 | -0.04 -0.03 -0.02 | 0.00 0.02 | -1.61 -1.65", "O4 | 0.80 -1.40 0.33 | 0.04 -0.11 0.03 | 0.00 0.03 | -1.58 -1.60", "O5 | 0.81 1.39 0.33 | 0.07 0.09 0.03 | 0.00 0.03 | -1.58 -1.60", "O6 | -1.61 0.00 0.33 | -0.11 0.02 0.03 | 0.00 0.03 | -1.58 -1.60", "O7 | -1.15 1.78 -1.86 | -0.01 -0.02 -0.02 | 0.00 0.00 | -1.63 -1.64", "O8 | -0.97 -1.89 -1.86 | 0.02 0.01 -0.02 | 0.00 0.00 | -1.63 -1.64", "O9 | 2.12 0.10 -1.86 | -0.01 0.01 -0.02 | 0.00 0.00 | -1.63 -1.64", "O10 | 0.88 -1.34 -3.89 | 0.01 -0.01 -0.03 | 0.00 0.00 | -1.71 -1.72", "O11 | -1.60 -0.09 -3.89 | -0.01 -0.01 -0.03 | 0.00 0.00 | -1.71 -1.72", "O12 | 0.72 1.44 -3.89 | 0.00 0.02 -0.03 | 0.00 0.00 | -1.71 -1.72"]}, "curves_in_HSE06": {"columns": "x | Q in u½Å | the cell's energy in eV above its own minimum, of Hf_Al–La_Al(+1) | of Hf_Al–La_Al(0). Brackets mark a point that the curve leaves out, as one charge's electrons are changing their state there or before it, and a dash one that wasn't obtained.", "points": ["-1.58 | -4.62 | 2.613 | –", "-1.17 | -3.43 | 1.410 | –", "-0.78 | -2.27 | 0.607 | (2.244)", "-0.38 | -1.11 | 0.143 | (1.581)", "0.00 | 0.00 | 0.000 | 0.863", "0.25 | 0.73 | 0.061 | 0.494", "0.50 | 1.46 | 0.243 | 0.224", "0.75 | 2.19 | 0.545 | 0.057", "1.00 | 2.92 | 0.967 | 0.000", "1.39 | 4.07 | 1.869 | 0.150", "1.78 | 5.21 | 3.047 | 0.613", "2.17 | 6.34 | 4.487 | 1.414", "2.56 | 7.48 | 6.226 | 2.616"]}, "host_crystal": {"primitive_cell_Å": ["-4.7596 0.0000 0.0000", "2.3798 -4.1219 0.0000", "-2.3798 1.3740 4.3321"], "supercell_matrix": [[-2, -3, -1], [0, 2, -1], [3, 0, -1]], "nearest_image_Å": 12.7, "means_over_directions_in_r²SCAN": {"optical_permittivity": 3.1, "static_permittivity": 10.1, "mean_longitudinal_optical_phonon_meV": 108}, "masses_of_one_band_and_valley_in_HSE06": {"electron": {"density_of_states": 0.38, "harmonic_mean": 0.38}, "hole": {"density_of_states": 2.1, "harmonic_mean": 0.9}}}, "run_times": ["HSE06 relaxation and search for lower electronic states in our DFT code, 3 runs (190 atoms): 19 to 40 s each on one H100.", "HSE06 in our DFT code: both charges' relaxations, the points of both curves, and the searches for lower electronic states (190 atoms): 201 s on one H100.", "HSE06 relaxation of the perfect supercell, and band edges in the primitive cell, in our DFT code (190 atoms): 22 s on one H200.", "HSE06 electron–phonon couplings with the band edges in our DFT code (190 atoms): 113 s on one H100.", "DD-r²SCAN in our DFT code: both charges' relaxations, the points of both curves, and the searches for lower electronic states (190 atoms): 218 s on one H100.", "DD-r²SCAN relaxation of the perfect supercell, and band edges in the primitive cell, in our DFT code (190 atoms): 14 s on one H200.", "HISS in our DFT code: both charges' relaxations, the points of both curves, and the searches for lower electronic states (190 atoms): 235 s on one H100.", "HISS relaxation of the perfect supercell, and band edges in the primitive cell, in our DFT code (190 atoms): 28 s on one H200.", "r²SCAN in our DFT code: both charges' relaxations, the points of both curves, and the searches for lower electronic states (190 atoms): 649 s on 32 vCPUs (Intel Xeon 6975P-C).", "r²SCAN relaxation of the perfect supercell, and band edges in the primitive cell, in our DFT code (190 atoms): 12 s on 32 vCPUs (AMD EPYC)."]}